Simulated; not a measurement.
{"formula": "Ca", "space_group": "Fm-3m", "property": "the elastic constants, and the bulk, shear and Young's moduli", "method": {"name": "small strains, starting from the crystal as relaxed in optB86b-vdW", "program": "VASP 6.6.1", "run_in": "optB86b-vdW", "as_run": ["VASP strained the relaxed crystal, in optB86b-vdW."], "in_general": "The cell is strained slightly along each independent direction, its atoms are relaxed, and the elastic constants are read from the stresses, in the ground state's own method and magnetic order. The moduli are Hill's means for a dense polycrystal at 0 K. They say how a perfect crystal gives at first, and nothing of when it yields or breaks. Our DFT code, VASP or ABINIT gives the forces and stresses, and our own scripts fit the constants to them. Outside our DFT code they also relax the atoms, and they correct VASP's stress for its cutoff."}, "notes": ["VASP strained the relaxed crystal, in optB86b-vdW."], "caution": "Some of these results are doubtful; see the notes after them.", "structure": {"cell": {"a": 5.454}, "sites": [["Ca", "4a", 0, 0, 0]], "relaxed_in": "optB86b-vdW", "starting_structure": "a measured one from the Crystallography Open Database"}, "values": {"bulk_modulus_in_GPa": 17, "shear_modulus_in_GPa": 8, "Young's_modulus_in_GPa": 20}, "notes_on_the_results": {"notes": ["Elastic constants in GPa (atoms relaxed under strains of about 2%): C₁₁ = 22.5, C₁₂ = 14.9, C₄₄ = 12.2.", "A polycrystal, by Hill's mean: bulk modulus 17.4 GPa, shear modulus 7.7 GPa, Young's modulus 20.1 GPa, Poisson's ratio 0.31. The crystal is so anisotropic that the mean is only a rough guide, since Reuss's and Voigt's bounds put the shear modulus between 6.5 and 8.8 GPa."]}, "run_times": {"this_calculation": ["The learned potential PET-OMat, finite-difference Hessian to precondition DFT's relaxation, 2 runs (1 atom): 1 s each on 4 vCPUs (AMD EPYC).", "VASP, optB86b-vdW relaxation in a fixed cell for the elastic constants, 2 runs (1 atom, 21×21×21 k-mesh, 1 step): 76 to 95 s each on 16 vCPUs (Intel Xeon).", "Together these used 46 vCPU-minutes."]}}